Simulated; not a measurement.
{"formula": "RbZn4(BO3)3", "space_group": "P2/c", "property": "surface energy and band edges", "of": {"face": "(0 0 1)", "termination": "half a plane of RbBO, with O at 1.03 Å beneath it as cut"}, "method": {"name": "r²SCAN on a slab, with HSE06 for the band edges that are marked so", "program": "dft", "known_error": "In our tests on ten faces, ionisation energies were on average 0.4 eV off in HSE06 and 0.8 in r²SCAN, and up to 1.1 and 1.7 too low (MgO), and seven faces' affinities 0.3 and 0.4 eV off on average, and up to 0.9 and 1.2; the surface energy is untested."}, "notes": ["The cut leaves half of one plane on each side, and a face that ends in a whole plane can have very different values.", "The cut breaks 14.6 Rb–O (2.99 to 3.72 Å), 2.9 B–O (1.37 Å) and 2.9 Zn–O (1.96 Å) bonds per nm², for the two new faces together.", "The slab is bare and stoichiometric. A learned potential (PET-OMat) chose its cut and starting positions, from which r²SCAN relaxed it, with its middle held. A reconstruction may have been missed.", "The remaining notes are on the crystal's structure and ground state.", "The gap in r²SCAN is typically 20 to 30% too narrow, by our tests."], "caution": "Some of these results are doubtful; see the notes after them.", "values": {"surface_energy_J_per_m2": 0.95, "ionisation_energy_eV": 5.5, "electron_affinity_eV": 2.06, "ionisation_energy_hse06_eV": 6.39, "electron_affinity_hse06_eV": 1.62, "gap_at_face_eV": 3.44, "tensile_surface_stress_averaged_over_directions_N_per_m": 0.5, "outer_atoms_move_out_from_slab_middle_A": {"Rb": -0.24, "B": -0.45, "O": -0.04}}, "structure": {"cell": {"a": 6.854, "b": 5, "c": 12.696, "beta": 92.46}, "sites": [["Rb", "2e", 0, 0.2289, 0.25], ["Zn", "4g", 0.209, 0.3348, 0.5609], ["Zn", "4g", 0.487, 0.1494, 0.1246], ["B", "2f", 0.5, 0.6538, 0.25], ["B", "4g", 0.1897, 0.1531, 0.9535], ["O", "2f", 0.5, 0.3773, 0.25], ["O", "4g", 0.0436, 0.2525, 0.8914], ["O", "4g", 0.2628, 0.1057, 0.4381], ["O", "4g", 0.2737, 0.2956, 0.0378], ["O", "4g", 0.4065, 0.2087, 0.669]], "relaxed_in": "r²SCAN", "starting_structure": "a measured one from the Crystallography Open Database", "slab": {"atoms": 136, "thickness_A": 25.4, "surface_cell": {"a": 6.85, "b": 10.0, "gamma": 90.0}}}, "ground_state": {"method": "r²SCAN", "program": "dft", "energy_above_hull_meV_per_atom": 4, "magnetic_order": "none"}, "notes_on_the_results": {"notes": ["Relaxing moves Zn atoms by up to 1.2 Å, so the values are of a face that has rearranged, and may no longer end as it was cut.", "Another cut of this face, which the learned potential puts about as low or lower, wasn't calculated to the end or failed a check."]}, "run_times": {"this_property": ["The learned potential PET-OMat, first guess at the structure, which DFT may not use (34 atoms): 16 s on 4 vCPUs (AMD EPYC).", "The learned potential PET-OMat, screening and relaxations of candidate slabs, 4 runs: from 2.8 min (at most 128 atoms, 1 face) to 14 min (at most 128 atoms, 12 faces) on 16 vCPUs, summing to 27 min.", "r²SCAN relaxation in a fixed cell, 5 runs (cell with vacuum): from 40 s (68 atoms, 6 k-points, 7 steps) to 77 s (136 atoms, 6 k-points, 6 steps) on 16 vCPUs (AMD EPYC), summing to 4.8 min.", "r²SCAN single point, 12 runs: from 8 s (34 atoms, 40 k-points) to 10 min (136 atoms, 48 k-points, cell with vacuum) on 16 vCPUs (AMD EPYC), summing to 18 min.", "r²SCAN single point (34 atoms, 32 k-points): 41 s on 4 vCPUs (Intel Xeon).", "r²SCAN single point with band energies, 2 runs (cell with vacuum): 90 s (102 atoms, 8 k-points, bands at 22 k-points) and 2.1 min (136 atoms, 6 k-points, bands at 14 k-points) on 16 vCPUs (AMD EPYC).", "r²SCAN single point with band energies, 2 runs (34 atoms, 18 k-points, bands at 1 k-point): 19 to 25 s each on 4 vCPUs (Intel Xeon).", "HSE06 single point with band energies (34 atoms, 18 k-points, bands at 1 k-point): 19 s on 16 vCPUs (AMD EPYC).", "HSE06 single point, 2 runs (68 atoms, cell with vacuum): 44 s (3 k-points) and 57 s (4 k-points) on 16 vCPUs (AMD EPYC).", "Together these used 15 vCPU-hours.", "These runs were for 4 cuts of its faces together."]}}